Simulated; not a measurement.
{"formula": "Ga7Se10", "space_group": "R32", "property": "point defect", "of": {"defect": "interstitial H"}, "method": {"name": "HSE06 supercell at one k-point, with the atoms held where r²SCAN+rVV10 left them after a search in PBEsol, and corrected for its size", "program": "VASP 6.6.1, with our DFT code for the band gap and the permittivities, and pydefect 0.10.1 for the correction"}, "notes": ["Charges from +1 to −1 were calculated, in a supercell of 68 atoms whose images lie 13.3 Å apart. There, at one mean-value k-point, away from Γ, VASP relaxed 13 defect structures with PBEsol, and then, with r²SCAN+rVV10, the best at each charge that the defect held. A relaxation stops, often at its first step in the second functional, once it is predicted to gain under 4 meV more in the first or 8 meV in the second, and that gain is counted. One that runs out of steps may have up to 50 meV left. The size correction (after Kumagai and Oba) uses a static permittivity of 9.0 to 11.2 by axis.", "Only its likeliest places were calculated, so a lower one may have been missed. Only the nearest neighbours are listed, so longer bonds may be left out.", "The remaining notes are on the crystal's structure and ground state.", "The gap in r²SCAN+rVV10 is typically 20 to 30% too narrow, by our tests."], "caution": "Some of these results are doubtful; see the notes after them.", "values": {"host_band_gap_eV": 2.55, "stable_charges": [1, -1], "transition_levels": [{"charges": "+1/-1", "above_valence_band_eV": 1.97, "below_conduction_band_eV": 0.58}]}, "structure": {"cell": {"a": 13.298, "c": 16.694}, "sites": [["Ga", "6c", 0, 0, 0.0733], ["Ga", "18f", 0.0047, 0.4179, 0.7494], ["Ga", "18f", 0.0794, 0.1938, 0.2713], ["Se", "6c", 0, 0, 0.3306], ["Se", "9d", 0.5861, 0, 0], ["Se", "9e", 0.1749, 0, 0.5], ["Se", "18f", 0.0311, 0.465, 0.393], ["Se", "18f", 0.0557, 0.8648, 0.1311]], "relaxed_in": "r²SCAN+rVV10", "starting_structure": "a guess, made by putting other elements into another crystal's structure, and relaxing or resizing it with learned potentials"}, "ground_state": {"method": "r²SCAN+rVV10", "program": "our DFT code", "energy_above_hull_meV_per_atom": 3, "magnetic_order": "none"}, "notes_on_the_results": {"notes": ["VASP then ran HSE06 on three of the defect's structures and on the perfect cell, with the atoms held. Those are the states that were stable in r²SCAN or might become so, and the hybrid hasn't tested any other charge. The valence-band top is the perfect cell's highest level, moved by r²SCAN's step from its k-point to the true top, and the gap of 2.6 eV is HSE06's by our DFT code.", "As the Fermi level rises through the gap, the defect's charge goes from +1 to −1. (+1/−1) lies 1.97 eV above the valence-band top and 0.58 eV below the conduction-band bottom. It takes more than one electron at once (negative U), and there the charge 0 lies 0.23 eV higher.", "Counting from the valence-band top, the study from r²SCAN+rVV10's energies, in the same gap, has (+1/−1) at 1.87 eV.", "At a charge of +1, it has 1 Se at 1.61 Å. At a charge of −1, it has 1 Se at 1.48 Å, and one Se atom has moved 1.0 Å towards it.", "HSE06 often makes so wide a gap too narrow, by a few tenths of an eV or, in the widest, by over 2 eV, so levels may lie further from one edge or both than is given, and one just inside the true gap may be missed."], "on_the_method": {"known_error": "This sort of defect wasn't checked systematically, but donors' levels deeper than 0.1 eV were 0.3 eV from measured ones on average, and anion vacancies' 0.5 eV."}}, "run_times": {"this_property": ["Our DFT code, r²SCAN single point (34 atoms, 3×3×3 k-mesh): 56 s on 4 vCPUs (AMD EPYC).", "Our DFT code, r²SCAN single point (34 atoms, 54 k-points): 32 s on 16 vCPUs (AMD EPYC).", "Our DFT code, r²SCAN single point with band energies, 2 runs (34 atoms, 3×3×3 k-mesh): 30 s (bands at 11 k-points) and 41 s (bands at 25 k-points) on 16 vCPUs (AMD EPYC).", "Our DFT code, HSE06 single point with band energies (34 atoms, 2×2×2 k-mesh, bands at 3 k-points): 4.3 min on 32 vCPUs (AMD EPYC).", "Our DFT code, r²SCAN single point with band energies (34 atoms, 3×3×3 k-mesh, bands at 4 k-points): 23 s on 16 vCPUs (AMD EPYC).", "Our DFT code, r²SCAN DFPT Γ-point phonons, permittivity and Born charges with their ground state (34 atoms, 3×3×3 k-mesh, further k-points of its own for the field's response): 6.1 min on 16 vCPUs (AMD EPYC).", "pydefect, finite-size charge corrections, 15 runs: 2 to 3 s each on 4 vCPUs, summing to 31 s.", "Its runs, timed or not, include those on the perfect crystal, and the semilocal search for the defect's structures."]}}